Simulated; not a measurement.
{"formula": "K4I2O9", "space_group": "P6_3/mmc", "property": "relaxed structure and formation energy", "method": {"name": "r²SCAN", "program": "our DFT code", "known_error": "On oxides and halides in our tests, it missed measured formation enthalpies by 0.07 eV per atom and volumes by 1% on average. Its competing phases and elements may have used any of our builds. Put on one zero, their energies agreed within 0.13 meV per atom in nine of ten, but about one magnetic run in fifty ended in another state."}, "notes": ["The values with spin–orbit coupling rest on a further run, with no atom moved. All the others leave it out. In our tests on six compounds, our DFT code and VASP differed by 0.01 eV per atom on average in the coupling's effect on the formation energy.", "The hull is built from a list of measured and predicted phases of these elements, in the same method. Most of those were relaxed by a learned potential and then loosely by DFT, which in a few left the potential's cell as it was.", "A label such as K1 counts that element's sites, in the structure's order.", "The formation energy is relative to bcc K, solid I₂ and O₂ molecules.", "Our list of phases has no other structure of this formula, so none was compared.", "The gap in r²SCAN is typically 20 to 30% too narrow, by our tests."], "caution": "Some of these results are doubtful; see the notes after them.", "structure": {"cell": {"a": 6.102, "c": 15.942}, "sites": [["K", "2a", 0, 0, 0], ["K", "2b", 0, 0, 0.25], ["K", "4f", "1/3", "2/3", 0.1104], ["I", "4f", "1/3", "2/3", 0.6595], ["O", "6h", 0.5315, 0.063, 0.25], ["O", "12k", 0.1828, 0.3656, 0.6066]], "relaxed_in": "r²SCAN", "before_relaxation": {"source": "a measured one from the Crystallography Open Database", "space_group": "P6_3/mmc", "cell": {"a": 6.21, "c": 15.36}, "sites": [["K", "2a", 0, 0, 0], ["K", "2b", 0, 0, 0.25], ["K", "4f", "1/3", "2/3", 0.0886], ["I", "4f", "1/3", "2/3", 0.655], ["O", "6h", 0.5384, 0.0768, 0.25], ["O", "12k", 0.1897, 0.3794, 0.6016]]}}, "values": {"formation_energy_eV_per_atom": -1.098, "energy_above_hull_meV_per_atom": 0, "cohesive_energy_eV_per_atom": 3.2, "band_gap_eV": 2.83, "gap_is_direct": true, "least_direct_gap_eV": 2.83, "density_g_per_cm3": 3.58, "volume_Å3_per_atom": 17.13, "magnetic_order": "none", "formation_energy_with_spin_orbit_eV_per_atom": -1.087, "band_gap_with_spin_orbit_eV": 2.84, "least_direct_gap_with_spin_orbit_eV": 2.84, "dimensions_of_bonding": 3, "is_polar": false, "nearest_neighbours_Å": {"I–O": 1.8, "K–O": 2.57}, "neighbours": {"K1": "6 O at 2.57 Å [KO₆ octahedron, angles 81 to 99°]", "K2": "12 O (6 at 2.99 and 6 at 3.07 Å) [KO₁₂ anticuboctahedron]", "K3": "9 O at 3.06 Å", "I": "6 O (3 at 1.80 and 3 at 2.03 Å)", "O1": "2 I at 2.03 Å (91° apart) and 4 K (2 at 3.06 and 2 at 3.07 Å)", "O2": "1 I at 1.80 Å and 4 K (1 at 2.57, 1 at 2.99 and 2 at 3.06 Å)"}, "shortest_distances_of_other_pairs_Å": {"K–K": 3.94}, "lowest_mixture_of_other_formulas": [{"formula": "K3IO5", "space_group": "P3_121", "share_of_atoms": 0.6, "formation_energy_eV_per_atom": -1.256, "structure_is_by_analogy": true}, {"formula": "KIO3", "space_group": "R3", "share_of_atoms": 0.333, "formation_energy_eV_per_atom": -0.994, "structure_is_from": "the Materials Project"}, {"formula": "O2", "space_group": "C2/m", "share_of_atoms": 0.067, "formation_energy_eV_per_atom": -0.028, "structure_is_from": "the Materials Project"}], "energy_above_that_mixture_meV_per_atom": -12}, "measured": ["Measured at an unlisted temperature: a = 6.210 Å and c = 15.360 Å (Brehler et al., Zeitschrift für anorganische und allgemeine Chemie 362, 301, 1968; COD 1534317). The relaxed volume is 0.2% larger. In the measured cell, the relaxed fractional coordinates put the farthest atom 0.34 Å from its measured place.", "Measured on K4I2O9 (phase not stated): density 3.7 g/cm³ (298 K).", "Measured: volume 17.10 Å³/atom (diffraction)."], "notes_on_the_results": {"notes": ["DFT reaches this structure both by itself and after a learned potential has taken the relaxation's first steps. Its relaxation looked for no distortion of lower symmetry, except any that an order of spins or orbitals brings. A separate calculation of its harmonic phonons, in the same method, gave an imaginary mode. That may mean that the crystal would distort at 0 K. These values are for the structure as given.", "Through its 6 O, I shares a face with 1 I. That count leaves out K.", "The relaxed crystal is itself among the listed phases, one from the Materials Project, and the Materials Project or the COD lists a sample in its space group.", "No moments survive from a start with parallel spins.", "The band gap is direct, at Γ."]}, "run_times": {"relaxation_and_ground_state": ["Our DFT code, r²SCAN single point, 4 runs (30 atoms): from 15 s (32 k-points) to 22 s (32 k-points, spin-polarised) on 4 vCPUs (AMD EPYC), summing to 78 s.", "Our DFT code, r²SCAN relaxation, 2 runs (30 atoms, 32 k-points): 19 s (10 steps) and 24 s (8 steps) on 16 vCPUs (AMD EPYC).", "Our DFT code, r²SCAN single point with band energies (30 atoms, 32 k-points, bands at 40 k-points): 24 s on 16 vCPUs (AMD EPYC).", "Our DFT code, r²SCAN single point with band energies (30 atoms, 32 k-points, bands at 3 k-points): 15 s on 4 vCPUs (AMD EPYC).", "Our DFT code, r²SCAN+SOC single point with band energies (30 atoms, 32 k-points, bands at 7 k-points): 29 s on 16 vCPUs (AMD EPYC).", "Together these used 32 vCPU-minutes."]}}